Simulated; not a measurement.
{"formula": "K2Sb4S7", "space_group": "C2/c", "property": "spin–orbit splittings at the band edges", "method": {"name": "r²SCAN with spin–orbit coupling", "program": "dft", "known_error": "In our tests on 11 semiconductors with no atom heavier than tellurium, r²SCAN's split-off energies were typically 5% under the measured ones (in Carrier and Wei, arXiv:cond-mat/0403409), while its gaps are usually too narrow, and its spin splittings have had only one test against measurement (Sakano et al., arXiv:1205.3005)."}, "notes": ["The bands, and so the gap, were made self-consistent with spin–orbit coupling, with no atom moved.", "The crystal has an inversion, which with time reversal keeps every level twofold, so no band's spins are split.", "Coordinates of k are in the reciprocal axes of the conventional cell.", "The remaining notes are on the crystal's structure and ground state.", "The gap in r²SCAN+rVV10 is typically 20 to 30% too narrow, by our tests."], "caution": "The crystal's structure or ground state is in some doubt; see the notes after the results.", "values": {"r²SCAN_gap_without_the_coupling_eV": 1.64, "r²SCAN_gap_with_the_coupling_eV": 1.62, "valence_top_at": "Γ", "conduction_bottom_at": "near k = (1, 0, −0.28)", "valence_spin_splitting_meV": 0, "valence_spin_splitting_coefficient_α_eV_Å": 0, "conduction_spin_splitting_meV": 0, "conduction_spin_splitting_coefficient_α_eV_Å": 0}, "structure": {"cell": {"a": 10.029, "b": 7.959, "c": 17.611, "beta": 95.43}, "sites": [["K", "8f", 0.1647, 0.1141, 0.2049], ["Sb", "8f", 0.0059, 0.375, 0.6189], ["Sb", "8f", 0.1722, 0.0273, 0.4675], ["S", "4e", 0, 0.491, 0.25], ["S", "8f", 0.0264, 0.2037, 0.0392], ["S", "8f", 0.1158, 0.1249, 0.8436], ["S", "8f", 0.2274, 0.2477, 0.6293]], "relaxed_in": "r²SCAN+rVV10", "starting_structure": "a measured one from the Crystallography Open Database"}, "ground_state": {"method": "r²SCAN+rVV10", "program": "dft", "energy_above_hull_meV_per_atom": 0, "magnetic_order": "none"}, "notes_on_the_results": {"notes": ["Without the coupling, neither edge is a threefold level that lies clear of the other bands, so no split-off energy is given.", "The remaining notes are on the crystal's structure and ground state.", "Learned potentials relaxed some other structures of this formula and put them higher, and DFT didn't calculate them, so one may still be lower."]}, "run_times": {"this_property": ["r²SCAN single point (26 atoms, 16 k-points): 11 s on 4 vCPUs (AMD EPYC).", "r²SCAN single point (26 atoms, 64 k-points): 18 s on 16 vCPUs (Intel Xeon).", "r²SCAN single point with band energies (26 atoms, 16 k-points, bands at 50 k-points): 16 s on 16 vCPUs (AMD EPYC).", "r²SCAN single point with band energies, 2 runs (26 atoms, 16 k-points): 44 s (bands at 30 k-points) and 47 s (bands at 15 k-points) on 4 vCPUs (Intel Xeon 6975P-C).", "r²SCAN single point with band energies, 2 runs (26 atoms, 16 k-points, bands at 15 k-points): 3 s each on one H100 GPU.", "r²SCAN+SOC single point with band energies (26 atoms, 16 k-points, with a search for the band edges): 60 min on 16 vCPUs (AMD EPYC).", "Together these used 16 vCPU-hours and 5 s of an H100."]}}